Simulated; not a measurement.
{"formula": "Gd2Ni2In", "space_group": "Cmmm", "property": "orbital make-up of the electronic states", "method": {"name": "r²SCAN, with Löwdin's projections of the states", "program": "our DFT code", "known_error": "In our tests on 61 crystals, our DFT code and VASP agreed within 0.05 eV on a centre and 1 point on a share nine times in ten, but another choice of orbitals often changes a share by 10 to 60% of itself, and typically moves a centre by 0.1 eV, or by 0.3 for an early metal's d and 0.7 for a metal's p."}, "notes": ["Our DFT code projects the states on free atoms' orbitals, made orthogonal by Löwdin's method, and our own script averages over energy, so counts and shares are approximate.", "A shell's centre is the mean energy of the middle 80% of its filled states, over all its element's atoms, and its marks are the means around their 10% and 90% points. Its count includes its share of the bonds, so a formally empty shell has one too.", "r²SCAN puts Gd's filled 4f states about 3 eV too high, and its empty ones too low.", "Energies are from the Fermi level, and states are counted down to −12 eV, or −17 for Gd 5d, In 5s and In 5p. A shell may have gaps between its marks, so its centre is a mean and needn't be a level. Weight in a distant band can pull a mark far out, and the centre too.", "Densities of states are of both spins, and are converged to about 5%, except beside narrow peaks and in dips. Those at the Fermi level are averaged over about 0.1 eV, so beside a steep edge they take in its tail.", "The rest of the states lies in shells that aren't named, such as most elements' outer s, or in no orbital, as between the atoms. Most metals' empty p shells aren't projected on, so their neighbours' counts and shares take in part of that weight.", "The d shell of Gd is wide enough to take in part of the neighbours' states, so its weight in the filled states and at the Fermi level can be too high.", "These states are calculated without spin–orbit coupling, which would split Gd 4f and In 5p.", "The remaining notes are on the crystal's structure and ground state.", "r²SCAN can choose the wrong magnetic order in a metal."], "caution": "The crystal's structure or ground state is in some doubt; see the notes after the results.", "values": {"filled_shells": {"Gd 5d": {"electrons_per_atom": 2.2, "centre_eV": -2.24, "lower_mark_eV": -4.7, "upper_mark_eV": -0.4}, "Gd 4f": {"electrons_per_atom": 7.1, "centre_eV": -5.11, "lower_mark_eV": -5.2, "upper_mark_eV": -5.1}, "Ni 3d": {"electrons_per_atom": 8.9, "centre_eV": -1.88, "lower_mark_eV": -2.8, "upper_mark_eV": -0.9}, "In 5s": {"electrons_per_atom": 1.2, "centre_eV": -5.63, "lower_mark_eV": -7.0, "upper_mark_eV": -2.7}, "In 5p": {"electrons_per_atom": 2.2, "centre_eV": -1.96, "lower_mark_eV": -4.7, "upper_mark_eV": -0.4}}, "states_at_the_fermi_level_per_eV_per_atom": 0.6, "mean_states_per_eV_per_atom_in_ranges_from_the_fermi_level": {"−1.5 to 0 eV": 1.22, "−0.3 to 0 eV": 0.57, "0 to 0.3 eV": 0.63, "0 to 1.5 eV": 0.68}, "shares_at_the_fermi_level_percent": {"Gd 5d": 39, "Ni 3d": 29, "In 5p": 15, "Gd 4f": 2, "In 5s": 1, "the rest": 13}, "states_at_the_fermi_level_per_eV_per_atom_of_its_element": {"Gd 5d": 0.58, "Gd 4f": 0.034, "Ni 3d": 0.43, "In 5s": 0.043, "In 5p": 0.46}}, "structure": {"cell": {"a": 3.902, "b": 14.232, "c": 3.727}, "sites": [["Gd", "4i", 0, 0.1375, 0], ["Ni", "4j", 0, 0.3004, 0.5], ["In", "2c", 0.5, 0, 0.5]], "relaxed_in": "r²SCAN", "starting_structure": "a calculated one from the Materials Project"}, "ground_state": {"method": "r²SCAN", "program": "our DFT code", "energy_above_hull_meV_per_atom": 0, "magnetic_order": "antiferromagnetic"}, "notes_on_the_results": {"notes": ["Within 1.5 eV of the Fermi level the density of states, per eV and atom and averaged over about 0.1 eV, is highest (2.60) at the lower end of that range. Within 1.5 eV of the Fermi level it is lowest (0.56) at −0.20 eV.", "The remaining notes are on the crystal's structure and ground state.", "Learned potentials relaxed some other structures of this formula and put them higher, and DFT didn't calculate them, so one may still be lower."]}, "run_times": {"this_property": ["Our DFT code, r²SCAN single point with density of states (10 atoms, 10×10×10 k-mesh, 18×18×18 k-mesh for the density of states, spin-polarised): 8.1 min on 16 vCPUs (AMD EPYC)."]}}